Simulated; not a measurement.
{"material": "amorphous SiO₂/largely crystalline HfO₂ with an oxide layer of 75% P and 25% Nd", "family": "dipole layers between amorphous silica and largely crystalline hafnia", "design": {"dopant": "P", "codopant": "Nd", "share": 25}, "added_cations_1e14_per_cm2": {"Nd": 1.81, "P": 5.44}, "method": "Learned potentials made this structure. NEP89 quenched the two films, and PET-MAD relaxed them, and then, with every mass set to 25 u, melted the middle of the stack at 5000 K, held it at 3200 K for 4.5 ps, cooled it to 1400 K in 9 ps and then to 100 K, and relaxed it. r²SCAN in our DFT code at 500 eV (PAW, Γ point, dipole correction) then relaxed it for up to 12 steps, towards 0.12 eV/Å. Atoms tagged 0 stayed where the potentials put them, and those tagged 2 moved as one body. The undoped stacks' and crystalline oxides' values were calculated beforehand in our DFT code, with the same PAW files. A threshold shift is the vacuum step of a blank, which is the same stack with a layer of HfO₂, less this stack's. The learned potential is poor for open 4f shells, so it melted La in place of Nd, and only the DFT relaxation tells the two apart. There Nd is trivalent, with its 4f electrons held in the core, so their levels are left out of the gap. In trials with P alone, no chain of bonds joined the silica to the hafnia in 3 of 16 cells. The shift of such a cell is that of two separate faces with the oxide between them, and not of a bonded gate stack.", "check_against_measurements": "This method missed its check: for six elements, differences between mean shifts were 0.32 V off, where 0.25 was allowed and predicting no change gives 0.44. That supports a large change's direction, and not its size. The other quantities are unchecked. No measured shift was compared for Nd. No measured shift was compared for P.", "limits": "There is no silicon channel, gate metal or fixed charge, and the layer was put at the interface by hand. The potentials have no explicit long-range electrostatics. PET-MAD's energies favour large dipoles more than r²SCAN's do, so it probably exaggerates differences between layers. The slab's free faces can set its gap. The melt's height is fixed by an assumed volume for each oxide, which the added thickness mostly repeats.", "note": "This is one small glass. Its step scatters from glass to glass by 0.6 to 1.2 V, depending on the layer, so only the mean of many is a prediction. A state's shares are as our DFT code divides it among the atoms, and another division would give other shares.", "caution": "Some of these results are doubtful; see the notes after them.", "zero_of_the_shifts": "The blank only adds HfO₂ to HfO₂, which should shift nothing, yet its vacuum step lies 0.26 ± 0.05 V from that of the stack with no layer, for an unknown cause. So the zero of these shifts is unsure by about that much, and those from the blank were mostly more negative than the measured ones.", "threshold_shift_of_all_cells_V": {"mean": -0.706, "standard_error": 0.099, "cells": 126, "mean_from_the_stack_with_no_layer": -0.432}, "left_out_of_the_mean_because": "the gap was under 0.2 eV", "r2SCAN": {"vacuum_step_hafnia_less_silica_eV": -1.078, "slab_gap_eV": 0.008, "highest_filled_state_shares": {"O": 0.96, "Si": 0.0, "Hf": 0.04, "P": 0.0, "Nd": 0.0}, "lowest_empty_state_shares": {"O": 0.97, "Si": 0.0, "Hf": 0.02, "P": 0.01, "Nd": 0.0}, "threshold_shift_V": 0.162, "largest_force_left_eV_per_angstrom": 0.062, "dopants": {"Nd": {"effective_coordination_number": 4.46, "oxygen_bond_angstrom": 2.337, "share_of_its_oxygens_on_Si": 0.25, "share_of_its_oxygens_on_Hf": 0.5}, "P": {"effective_coordination_number": 3.76, "oxygen_bond_angstrom": 1.543, "share_of_its_oxygens_on_Si": 0.18, "share_of_its_oxygens_on_Hf": 0.64}}, "Si_O_Si_bridges": 44, "oxygens_on_one_Si": 7, "O_O_bonds": 0}, "structure_from_the_learned_potentials": {"cell_angstrom": [10.5, 10.5, 31.0], "elements": "O O O O O O O O O O Si O O Si O Si O Si Si Si O O Si O Si Si O O O O O O O O O Si Si Si Si O O O O Si Si Si Si O O O O O O Si O Si Si Si O Si Si O O O Si O O O O O O O O O Hf O O Hf O O O O Hf Hf O Hf Hf O O O O O O O Hf Hf Hf O O O Hf O O O O Hf O O O O O Hf Hf O O O O Hf O O O Hf Hf O O Hf Hf O O O Hf O Hf O O Hf Hf O Hf O Hf O O O O O P Nd Nd O P O P O O O P O O O O O O O O O P O P O", "tags": "11111101011001100110110011000111111010000000110010101101010001010100000021221212222211112112111112211221111222121222221121212211222221111121221111111111111111111111111111", "positions_angstrom": [[1.774, 4.295, 11.9], [5.695, 6.632, 13.766], [9.588, 10.241, 11.142], [1.525, 0.351, 10.051], [9.784, 4.429, 11.336], [9.87, 1.779, 15.916], [4.453, 9.65, 7.154], [9.76, 0.842, 13.593], [8.537, 1.467, 6.705], [9.058, 6.875, 11.225], [3.186, 5.075, 11.95], [7.376, 3.233, 5.392], [0.946, 4.693, 7.394], [3.988, 2.399, 12.773], [5.758, 10.442, 10.858], [6.876, 3.673, 9.315], [5.668, 2.308, 6.917], [5.988, 0.092, 12.455], [1.748, 1.879, 10.558], [7.638, 4.477, 6.433], [7.488, 4.769, 10.333], [6.955, 2.129, 9.842], [7.037, 1.801, 6.177], [3.736, 7.984, 9.212], [9.424, 2.233, 14.361], [10.495, 10.31, 9.854], [4.227, 7.091, 6.806], [0.634, 2.072, 6.985], [2.06, 8.692, 7.287], [9.552, 8.727, 13.109], [5.349, 1.534, 12.832], [3.71, 5.669, 10.522], [7.55, 0.03, 12.755], [0.491, 2.148, 11.533], [1.052, 7.217, 12.243], [10.15, 5.696, 7.417], [9.899, 7.246, 12.575], [1.544, 3.213, 7.723], [5.978, 0.838, 9.564], [6.539, 0.26, 5.8], [0.088, 8.867, 9.119], [5.784, 6.479, 8.782], [7.687, 3.846, 7.931], [4.573, 2.698, 8.043], [5.013, 7.777, 12.92], [4.676, 6.888, 9.962], [0.469, 8.68, 7.537], [9.09, 5.178, 6.292], [5.3, 7.521, 11.306], [5.279, 3.87, 8.957], [5.346, 9.335, 13.213], [10.352, 9.984, 6.762], [3.095, 1.924, 11.482], [9.113, 10.214, 12.672], [9.738, 0.863, 8.892], [0.343, 3.603, 12.211], [5.798, 6.813, 7.175], [8.971, 5.468, 10.417], [4.536, 1.378, 8.999], [9.944, 0.983, 7.291], [3.575, 8.362, 7.624], [9.555, 6.244, 13.773], [6.461, 5.6, 6.346], [1.698, 6.32, 14.499], [6.073, 9.755, 7.016], [4.71, 1.161, 16.159], [9.519, 5.755, 8.911], [6.605, 8.215, 6.865], [3.15, 3.108, 7.382], [6.627, 10.364, 8.432], [1.504, 2.949, 9.311], [10.481, 7.232, 7.02], [4.605, 1.367, 23.791], [8.15, 8.072, 15.325], [1.103, 8.088, 25.18], [1.1, 9.342, 23.597], [0.695, 9.403, 20.764], [6.351, 5.503, 24.08], [9.361, 4.696, 19.796], [1.105, 6.616, 23.793], [6.351, 4.128, 25.55], [8.099, 9.344, 23.598], [9.852, 5.505, 24.08], [4.604, 2.836, 25.182], [3.267, 8.078, 21.591], [0.822, 4.716, 21.001], [9.804, 9.07, 19.317], [1.057, 6.802, 20.194], [8.102, 6.619, 23.79], [8.731, 5.341, 16.238], [2.65, 5.558, 21.915], [1.106, 4.09, 23.6], [4.517, 9.802, 19.18], [5.574, 8.036, 20.802], [2.018, 6.425, 18.481], [1.402, 7.849, 21.833], [3.602, 0.948, 18.066], [2.854, 1.688, 25.608], [2.852, 4.129, 25.559], [5.03, 2.333, 18.715], [8.096, 6.003, 20.676], [9.848, 1.69, 25.607], [2.854, 6.94, 25.608], [0.642, 5.976, 17.054], [6.804, 6.385, 19.142], [9.985, 6.848, 15.679], [4.535, 1.551, 20.952], [6.352, 9.38, 25.556], [8.103, 1.372, 23.782], [4.602, 6.618, 23.789], [2.805, 0.154, 22.021], [9.85, 0.254, 24.081], [4.554, 6.071, 21.208], [6.351, 6.937, 25.607], [9.852, 6.94, 25.606], [4.608, 9.343, 23.595], [4.6, 4.091, 23.599], [2.852, 0.254, 24.08], [1.554, 4.56, 19.072], [0.746, 2.812, 21.118], [1.101, 1.366, 23.797], [4.566, 9.855, 21.268], [4.604, 8.088, 25.18], [10.164, 0.217, 17.871], [2.853, 9.381, 25.549], [8.102, 2.838, 25.176], [1.243, 0.941, 21.079], [6.39, 0.039, 21.953], [8.102, 4.096, 23.594], [6.357, 1.687, 25.605], [8.102, 8.088, 25.181], [9.851, 4.131, 25.552], [6.355, 0.251, 24.08], [6.43, 5.708, 21.915], [9.786, 0.72, 21.94], [5.492, 7.84, 18.849], [7.939, 0.993, 21.205], [8.309, 10.338, 19.729], [1.102, 2.839, 25.184], [2.084, 1.078, 19.305], [2.853, 5.501, 24.085], [9.847, 9.381, 25.553], [3.98, 6.523, 19.238], [2.969, 7.643, 16.952], [4.759, 4.08, 20.524], [9.007, 8.216, 17.531], [7.906, 8.803, 16.623], [6.906, 4.872, 14.85], [10.06, 4.006, 17.787], [8.883, 7.743, 20.393], [5.27, 2.662, 20.204], [9.908, 5.763, 22.023], [9.129, 0.982, 17.097], [6.52, 8.671, 17.206], [8.41, 2.066, 17.832], [4.289, 3.999, 12.5], [2.265, 6.728, 13.186], [4.988, 3.632, 15.519], [3.328, 7.877, 13.155], [3.314, 2.251, 14.252], [2.519, 10.116, 16.853], [0.816, 8.535, 15.802], [10.494, 3.348, 13.765], [2.91, 2.62, 16.751], [8.16, 10.393, 16.401], [1.157, 8.453, 18.265], [1.88, 8.75, 16.887], [7.991, 2.908, 14.319], [4.03, 2.454, 15.711], [6.806, 2.572, 20.548]]}, "structure_after_r2SCAN": {"cell_angstrom": [10.5, 10.5, 31.0], "elements": "O O O O O O O O O O Si O O Si O Si O Si Si Si O O Si O Si Si O O O O O O O O O Si Si Si Si O O O O Si Si Si Si O O O O O O Si O Si Si Si O Si Si O O O Si O O O O O O O O O Hf O O Hf O O O O Hf Hf O Hf Hf O O O O O O O Hf Hf Hf O O O Hf O O O O Hf O O O O O Hf Hf O O O O Hf O O O Hf Hf O O Hf Hf O O O Hf O Hf O O Hf Hf O Hf O Hf O O O O O P Nd Nd O P O P O O O P O O O O O O O O O P O P O", "tags": "11111101011001100110110011000111111010000000110010101101010001010100000021221212222211112112111112211221111222121222221121212211222221111121221111111111111111111111111111", "positions_angstrom": [[1.774, 4.32, 11.816], [5.624, 6.708, 13.743], [9.596, 10.276, 11.168], [1.512, 0.349, 10.071], [9.774, 4.526, 11.335], [9.821, 2.132, 15.9], [4.453, 9.65, 7.154], [9.713, 0.939, 13.642], [8.537, 1.467, 6.705], [8.972, 6.954, 11.18], [3.163, 5.114, 11.92], [7.376, 3.233, 5.392], [0.946, 4.693, 7.394], [4.003, 2.453, 12.705], [5.766, 10.442, 10.858], [6.876, 3.673, 9.315], [5.668, 2.308, 6.917], [5.985, 0.12, 12.446], [1.725, 1.882, 10.55], [7.638, 4.477, 6.433], [7.469, 4.788, 10.331], [6.956, 2.131, 9.848], [7.037, 1.801, 6.177], [3.736, 7.984, 9.212], [9.418, 2.401, 14.294], [10.485, 10.309, 9.858], [4.227, 7.091, 6.806], [0.634, 2.072, 6.985], [2.06, 8.692, 7.287], [9.623, 8.796, 13.135], [5.354, 1.578, 12.798], [3.705, 5.725, 10.52], [7.543, 0.034, 12.769], [0.448, 2.19, 11.493], [0.984, 7.203, 12.136], [10.15, 5.696, 7.417], [9.85, 7.311, 12.505], [1.544, 3.213, 7.723], [5.978, 0.838, 9.564], [6.539, 0.26, 5.8], [0.088, 8.867, 9.119], [5.784, 6.479, 8.782], [7.687, 3.846, 7.931], [4.573, 2.698, 8.043], [4.965, 7.843, 12.86], [4.691, 6.911, 9.953], [0.469, 8.68, 7.537], [9.09, 5.178, 6.292], [5.34, 7.564, 11.276], [5.279, 3.87, 8.957], [5.295, 9.39, 13.207], [10.352, 9.984, 6.762], [3.069, 1.937, 11.478], [9.119, 10.283, 12.7], [9.738, 0.863, 8.892], [0.344, 3.658, 12.14], [5.798, 6.813, 7.175], [8.933, 5.522, 10.398], [4.536, 1.378, 8.999], [9.944, 0.983, 7.291], [3.575, 8.362, 7.624], [9.403, 6.376, 13.737], [6.461, 5.6, 6.346], [1.591, 6.6, 14.472], [6.073, 9.755, 7.016], [4.675, 1.448, 16.176], [9.519, 5.755, 8.911], [6.605, 8.215, 6.865], [3.15, 3.108, 7.382], [6.627, 10.364, 8.432], [1.504, 2.949, 9.311], [10.481, 7.232, 7.02], [4.36, 1.971, 23.712], [8.052, 8.589, 15.27], [0.858, 8.692, 25.101], [0.855, 9.946, 23.518], [0.48, 9.958, 20.69], [6.106, 6.108, 24.001], [9.146, 5.287, 19.728], [0.86, 7.221, 23.714], [6.106, 4.733, 25.471], [7.854, 9.948, 23.518], [9.607, 6.11, 24.001], [4.359, 3.441, 25.103], [2.985, 8.66, 21.536], [0.566, 5.24, 20.893], [9.61, 9.525, 19.254], [0.808, 7.345, 20.08], [7.857, 7.224, 23.711], [8.544, 5.792, 16.188], [2.394, 6.139, 21.843], [0.86, 4.695, 23.521], [4.321, 10.34, 19.098], [5.294, 8.589, 20.728], [1.811, 6.941, 18.382], [1.123, 8.363, 21.749], [3.418, 1.427, 18.015], [2.609, 2.293, 25.529], [2.607, 4.734, 25.48], [4.811, 2.945, 18.614], [7.87, 6.548, 20.648], [9.602, 2.295, 25.528], [2.609, 7.545, 25.529], [0.436, 6.474, 16.976], [6.602, 6.997, 19.143], [9.817, 7.278, 15.532], [4.33, 2.087, 20.805], [6.107, 9.985, 25.477], [7.858, 1.976, 23.703], [4.357, 7.223, 23.71], [2.581, 0.772, 21.947], [9.605, 0.858, 24.002], [4.301, 6.667, 21.142], [6.106, 7.542, 25.528], [9.607, 7.544, 25.527], [4.363, 9.948, 23.516], [4.354, 4.696, 23.52], [2.607, 0.859, 24.001], [1.344, 5.078, 19.011], [0.398, 3.329, 20.996], [0.856, 1.971, 23.718], [4.32, 10.39, 21.205], [4.359, 8.692, 25.101], [10.027, 0.681, 17.925], [2.608, 9.986, 25.47], [7.857, 3.442, 25.097], [1.006, 1.473, 20.981], [6.148, 0.602, 21.878], [7.857, 4.7, 23.515], [6.112, 2.292, 25.526], [7.856, 8.693, 25.102], [9.606, 4.736, 25.473], [6.11, 0.856, 24.001], [6.172, 6.288, 21.869], [9.532, 1.236, 21.863], [5.253, 8.393, 18.75], [7.709, 1.477, 21.069], [8.069, 10.783, 19.637], [0.857, 3.444, 25.106], [1.906, 1.637, 19.243], [2.608, 6.106, 24.006], [9.602, 9.986, 25.474], [3.766, 7.056, 19.18], [2.803, 8.17, 16.887], [4.566, 4.627, 20.478], [8.814, 8.664, 17.528], [7.762, 9.278, 16.582], [6.939, 5.051, 14.687], [9.81, 4.563, 17.72], [8.69, 8.285, 20.461], [5.077, 3.229, 20.105], [9.708, 6.354, 21.963], [9.036, 1.442, 17.088], [6.355, 9.151, 17.126], [8.344, 2.576, 17.782], [4.291, 4.047, 12.434], [2.197, 6.809, 13.125], [5.031, 3.839, 15.355], [3.276, 7.935, 13.01], [3.328, 2.378, 14.196], [2.297, 10.639, 16.796], [0.642, 8.995, 15.721], [10.542, 3.444, 13.707], [2.9, 3.016, 16.593], [8.036, 10.869, 16.428], [0.98, 8.956, 18.19], [1.689, 9.251, 16.803], [8.001, 3.096, 14.185], [4.036, 2.716, 15.597], [6.604, 3.106, 20.44]]}, "notes_on_the_results": {"known_limit": "Where our DFT code holds a lanthanide's 4f shell in the core, it uses pslibrary's PAW files with an added f projector. That projector was set by agreement with VASP, so a repeat in VASP isn't wholly independent. "}, "run_times": ["melt and quench of 2 cells with the learned potential PET-MAD, 64 runs (170 atoms): 2,519 to 5,143 s each on 4 vCPUs (AMD EPYC, Intel Xeon).", "r²SCAN relaxation in our DFT code, 127 runs (170 atoms): 147 to 1,183 s each on 16 vCPUs (AMD EPYC, Intel Xeon).", "HSE06 single point in our DFT code, 4 runs (170 atoms): 701 to 963 s each on 16 vCPUs (Intel Xeon).", "r²SCAN relaxation in our DFT code (170 atoms): 905 s on 16 vCPUs (Intel Xeon)."]}